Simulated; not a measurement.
{"material": "amorphous In₇₄Hf₂₆ oxide", "family": "amorphous oxide semiconductors", "design": {"base": "In", "second": "Hf", "second_percent": 26, "third": null, "third_percent": 0, "fourth": null, "fourth_percent": 0}, "nominal_atomic_percent": {"Hf": 9.89, "In": 28.14, "O": 61.98}, "method": "One cell of this glass, which learned potentials quenched from the melt and DFT then relaxed. One cell's values scatter about the glass's. Springs kept the hot anions from pairing. So fast a quench leaves more disorder than a real glass has, and the composition may really crystallise or unmix. VASP then calculated the cells in r²SCAN+rVV10 at one k-point, without spin. A cell counts as relaxed if no force is over 0.15 eV/Å. A learned potential proposes how the ions follow a strain or a field, and directions in which it slides are pinned. That can leave one cell's modulus a fifth too high. The moduli are Voigt's averages, an upper bound. Neighbours are counted within 1.32 times the cation's usual distance to its three nearest anions, and their means are over the cations. The mean bond length averages each kind of bond's median. The formation energy is from the elements' crystals and molecules, whose runs had their own cutoff and k-meshes, with no correction. The electrons' responses are plain r²SCAN's. The spectrum is of independent electrons on a finer mesh, with the empty bands raised by HSE06's shift. Tauc's line is fitted where α is 30,000 to 200,000 per cm, and no gap is given where it ends well below the cells' lowest transitions. The index is at 633 nm, from ε∞ in a finite field, with that spectrum's dispersion.", "check_against_measurements": {"summary": "Against measurements on dense films and bulk glasses of oxides and oxynitrides, this method's mean error, and its root-mean-square error in a change, were: density 1% low and 5% (45 cases); Young's modulus 18% low and 21% (29 cases); index 1% high and 3% (34 cases); dielectric constant κ 3% low and 37% (76 cases); Tauc gap 13% low and 23% (31 cases, and 1 with no value). Over amorphous materials of all sorts, they were 1% high and 2% for 50 bond lengths, and 1% high and 13% for 53 coordination numbers. No formation energy or thermal conductivity was compared.", "properties": {"density": {"bar": "met", "least_change_taken_as_resolved": "12%"}, "Young's modulus": {"bar": "missed, with an error in a change of 21% (23% among films), against a bar of 11% and 64% for predicting no change", "least_change_taken_as_resolved": "26%"}, "refractive index": {"bar": "missed, with an error in a change of 4.1% among films, against a bar of 3.5% and 19% for predicting no change", "least_change_taken_as_resolved": "7%"}, "dielectric constant κ": {"bar": "missed, with an error in a change of 37% (45% among films), against a bar of 15% and 90% for predicting no change", "least_change_taken_as_resolved": "57%"}, "mean bond length": {"bar": "missed, with an error in a change of 2.7% among films, against a bar of 2% and 22% for predicting no change", "least_change_taken_as_resolved": "4%"}, "mean coordination number": {"bar": "missed, with an error in a change of 13% (15% among films), against a bar of 10% and 69% for predicting no change", "least_change_taken_as_resolved": "17%"}}}, "atoms_in_the_cell": {"Hf": 10, "In": 28, "O": 62}, "density_g_per_cm3": 7.636, "youngs_modulus_gpa": 131.859, "mean_coordination": 5.868, "mean_bond_length_angstrom": 2.153, "formation_energy_ev_per_atom": -2.357, "bulk_modulus_gpa": 130.59, "shear_modulus_gpa": 49.507, "failures": [], "structure_from_the_learned_potential": {"cubic_cell_side_angstrom": 10.933, "positions_angstrom": {"Hf": [[9.491, 1.63, 6.445], [1.024, 5.231, 7.68], [10.399, 10.501, 0.52], [5.697, 0.165, 1.205], [4.055, 10.909, 7.355], [1.957, 8.431, 8.654], [4.745, 5.661, 8.099], [2.545, 7.104, 5.317], [8.385, 9.664, 5.604], [6.188, 1.161, 4.371]], "In": [[10.256, 7.371, 10.535], [5.643, 8.18, 5.662], [2.529, 10.896, 0.412], [3.594, 3.611, 5.483], [7.687, 8.133, 2.447], [7.947, 6.738, 8.386], [6.835, 3.604, 6.498], [3.757, 2.914, 1.921], [2.777, 5.732, 10.485], [9.71, 9.819, 8.441], [9.459, 3.917, 9.007], [0.006, 8.173, 2.766], [1.461, 5.058, 2.946], [0.662, 9.991, 5.774], [7.27, 0.766, 9.194], [5.065, 8.661, 9.652], [4.37, 7.912, 2.523], [6.502, 4.994, 3.492], [5.882, 5.698, 0.39], [9.556, 4.09, 4.169], [9.449, 6.782, 5.67], [4.407, 2.586, 9.275], [9.262, 5.001, 1.226], [3.398, 10.678, 3.793], [0.996, 1.887, 8.515], [0.707, 2.897, 0.523], [0.607, 1.65, 3.354], [8.311, 2.009, 1.455]], "O": [[0.38, 9.21, 9.759], [10.703, 5.849, 4.245], [3.213, 9.832, 9.613], [4.202, 7.008, 0.652], [3.788, 9.977, 1.826], [10.752, 3.206, 7.298], [4.706, 1.24, 2.908], [3.581, 7.248, 8.976], [6.087, 9.163, 1.882], [1.016, 9.655, 1.524], [9.055, 8.281, 4.024], [0.674, 3.8, 9.534], [8.196, 2.582, 7.996], [6.03, 7.082, 3.75], [9.419, 8.801, 1.26], [1.427, 7.18, 7.062], [0.829, 0.957, 10.424], [6.593, 10.103, 4.848], [7.729, 1.999, 5.397], [10.9, 0.424, 7.439], [1.124, 8.39, 4.483], [7.988, 5.067, 5.134], [2.939, 1.596, 8.114], [5.503, 1.16, 8.23], [4.453, 0.687, 5.523], [7.62, 7.825, 6.436], [7.147, 0.72, 2.638], [2.835, 6.494, 3.402], [1.056, 6.612, 9.552], [8.225, 10.854, 7.281], [9.491, 3.162, 0.122], [4.114, 1.507, 0.206], [4.753, 3.703, 7.211], [7.531, 6.197, 1.629], [10.065, 8.722, 6.605], [9.755, 0.034, 5.044], [10.492, 2.489, 4.892], [4.791, 4.506, 9.977], [8.938, 5.632, 10.129], [1.955, 1.625, 1.77], [4.346, 6.594, 6.29], [6.771, 1.688, 0.145], [6.091, 6.849, 9.494], [10.069, 0.945, 1.916], [3.869, 8.722, 4.533], [2.305, 4.343, 1.011], [9.088, 0.182, 10.041], [2.817, 4.846, 8.47], [2.058, 5.059, 5.874], [8.14, 3.763, 2.629], [10.877, 3.718, 2.398], [5.253, 4.399, 1.932], [5.184, 9.264, 7.501], [6.732, 5.23, 7.714], [1.68, 0.409, 4.578], [2.334, 9.699, 7.066], [6.127, 10.223, 10.35], [2.587, 3.349, 3.722], [5.598, 3.35, 4.665], [8.757, 8.277, 9.399], [9.839, 5.771, 7.531], [10.873, 6.445, 1.468]]}}, "structure_relaxed_by_dft": {"cubic_cell_side_angstrom": 10.922, "positions_angstrom": {"Hf": [[9.489, 1.635, 6.443], [1.021, 5.209, 7.671], [10.383, 10.484, 0.522], [5.683, 0.168, 1.196], [4.052, 10.893, 7.363], [1.956, 8.418, 8.641], [4.738, 5.659, 8.094], [2.544, 7.102, 5.318], [8.38, 9.647, 5.599], [6.177, 1.164, 4.368]], "In": [[10.251, 7.366, 10.527], [5.646, 8.177, 5.652], [2.521, 10.879, 0.399], [3.585, 3.583, 5.484], [7.677, 8.142, 2.449], [7.938, 6.729, 8.386], [6.831, 3.6, 6.495], [3.748, 2.907, 1.924], [2.765, 5.713, 10.483], [9.706, 9.808, 8.433], [9.442, 3.921, 9.003], [0.005, 8.152, 2.772], [1.461, 5.053, 2.938], [0.667, 9.986, 5.768], [7.27, 0.77, 9.175], [5.067, 8.655, 9.642], [4.356, 7.907, 2.52], [6.484, 4.993, 3.497], [5.876, 5.695, 0.394], [9.54, 4.1, 4.166], [9.446, 6.78, 5.675], [4.42, 2.585, 9.273], [9.249, 5.001, 1.23], [3.387, 10.669, 3.79], [1.005, 1.881, 8.511], [0.695, 2.884, 0.525], [0.597, 1.647, 3.358], [8.299, 2.014, 1.449]], "O": [[0.389, 9.204, 9.748], [10.695, 5.863, 4.234], [3.218, 9.841, 9.566], [4.186, 6.996, 0.654], [3.783, 9.974, 1.813], [10.748, 3.199, 7.287], [4.695, 1.238, 2.909], [3.578, 7.241, 8.961], [6.068, 9.16, 1.876], [1.019, 9.625, 1.516], [9.054, 8.282, 4.021], [0.673, 3.807, 9.525], [8.202, 2.572, 7.984], [6.025, 7.079, 3.747], [9.406, 8.786, 1.258], [1.427, 7.164, 7.057], [0.82, 0.952, 10.411], [6.591, 10.093, 4.828], [7.719, 1.995, 5.398], [10.89, 0.422, 7.438], [1.128, 8.382, 4.48], [7.975, 5.073, 5.14], [2.945, 1.606, 8.093], [5.506, 1.167, 8.207], [4.447, 0.691, 5.521], [7.619, 7.817, 6.435], [7.13, 0.727, 2.625], [2.839, 6.481, 3.404], [1.056, 6.607, 9.541], [8.217, 10.843, 7.272], [9.48, 3.162, 0.118], [4.102, 1.498, 0.2], [4.751, 3.711, 7.202], [7.524, 6.203, 1.629], [10.067, 8.71, 6.601], [9.756, 0.034, 5.035], [10.463, 2.49, 4.884], [4.787, 4.507, 9.973], [8.927, 5.636, 10.128], [1.944, 1.611, 1.773], [4.345, 6.596, 6.287], [6.755, 1.706, 0.129], [6.08, 6.838, 9.479], [10.054, 0.942, 1.916], [3.862, 8.715, 4.531], [2.296, 4.322, 1.012], [9.076, 0.173, 10.04], [2.818, 4.832, 8.466], [2.053, 5.047, 5.863], [8.123, 3.769, 2.631], [10.861, 3.709, 2.405], [5.253, 4.385, 1.928], [5.198, 9.261, 7.497], [6.73, 5.21, 7.728], [1.68, 0.429, 4.589], [2.349, 9.667, 7.04], [6.129, 10.22, 10.334], [2.583, 3.346, 3.719], [5.59, 3.342, 4.656], [8.752, 8.27, 9.388], [9.841, 5.757, 7.534], [10.878, 6.431, 1.466]]}}, "run_times": ["melt and quench on the learned potential PET-MAD-S 1.6 (with VASP's single points, to correct its pressure), 6 runs (97 to 100 atoms): 2,519 to 6,597 s each on 16 vCPUs (AMD EPYC, Intel Xeon).", "r²SCAN+rVV10 relaxation in VASP, 6 runs (97 to 100 atoms): 439 to 5,132 s each on 16 vCPUs (AMD EPYC, Intel Xeon).", "r²SCAN response to a field in VASP, 3 runs (100 atoms): 1,345 to 2,080 s each on 16 vCPUs (AMD EPYC, Intel Xeon).", "r²SCAN+rVV10 force constants in VASP, 3 runs (100 atoms): 1,014 to 1,446 s each on 16 vCPUs (AMD EPYC, Intel Xeon).", "r²SCAN+rVV10 elastic constants in VASP, 5 runs (97 to 100 atoms): 1,173 to 2,883 s each on 16 vCPUs (AMD EPYC, Intel Xeon).", "HSE06 levels in VASP, 3 runs (100 atoms): 217 to 318 s each on 16 vCPUs (AMD EPYC, Intel Xeon).", "r²SCAN optical spectrum in VASP, 3 runs (100 atoms): 1,024 to 2,219 s each on 16 vCPUs (AMD EPYC, Intel Xeon)."]}